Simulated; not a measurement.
{"material": "amorphous Al₆₀Zr₃₃Si₇ oxynitride with 40% N", "family": "amorphous high-κ oxides", "design": {"base": "Al", "second": "Zr", "second_percent": 33, "third": "Si", "third_percent": 7, "fourth": null, "fourth_percent": 0, "nitrogen": 40}, "nominal_atomic_percent": {"Al": 24.83, "N": 23.45, "O": 35.17, "Si": 2.9, "Zr": 13.66}, "method": "One cell of this glass, which learned potentials quenched from the melt and DFT then relaxed. One cell's values scatter about the glass's. Springs kept the hot anions from pairing. So fast a quench leaves more disorder than a real glass has, and the composition may really crystallise or unmix. VASP then calculated the cells in r²SCAN+rVV10 at one k-point, without spin. A cell counts as relaxed if no force is over 0.15 eV/Å. A learned potential proposes how the ions follow a strain or a field, and directions in which it slides are pinned. That can leave one cell's modulus a fifth too high. The moduli are Voigt's averages, an upper bound. Neighbours are counted within 1.32 times the cation's usual distance to its three nearest anions, and their means are over the cations. The mean bond length averages each kind of bond's median. The formation energy is from the elements' crystals and molecules, whose runs had their own cutoff and k-meshes, with no correction. The electrons' responses are plain r²SCAN's. The spectrum is of independent electrons on a finer mesh, with the empty bands raised by HSE06's shift. Tauc's line is fitted where α is 30,000 to 200,000 per cm, and no gap is given where it ends well below the cells' lowest transitions. The index is at 633 nm, from ε∞ in a finite field, with that spectrum's dispersion.", "check_against_measurements": {"summary": "Against measurements on dense films and bulk glasses of oxides and oxynitrides, this method's mean error, and its root-mean-square error in a change, were: density 1% low and 5% (45 cases); Young's modulus 18% low and 21% (29 cases); index 1% high and 3% (34 cases); dielectric constant κ 3% low and 37% (76 cases); Tauc gap 13% low and 23% (31 cases, and 1 with no value). Over amorphous materials of all sorts, they were 1% high and 2% for 50 bond lengths, and 1% high and 13% for 53 coordination numbers. No formation energy or thermal conductivity was compared.", "properties": {"density": {"bar": "met", "least_change_taken_as_resolved": "12%"}, "Young's modulus": {"bar": "missed, with an error in a change of 21% (23% among films), against a bar of 11% and 64% for predicting no change", "least_change_taken_as_resolved": "26%"}, "refractive index": {"bar": "missed, with an error in a change of 4.1% among films, against a bar of 3.5% and 19% for predicting no change", "least_change_taken_as_resolved": "7%"}, "dielectric constant κ": {"bar": "missed, with an error in a change of 37% (45% among films), against a bar of 15% and 90% for predicting no change", "least_change_taken_as_resolved": "57%"}, "Tauc gap": {"bar": "missed, with an error in a change of 23%, against a bar of 9% and 39% for predicting no change", "least_change_taken_as_resolved": "26%"}, "mean bond length": {"bar": "missed, with an error in a change of 2.7% among films, against a bar of 2% and 22% for predicting no change", "least_change_taken_as_resolved": "4%"}, "mean coordination number": {"bar": "missed, with an error in a change of 13% (15% among films), against a bar of 10% and 69% for predicting no change", "least_change_taken_as_resolved": "17%"}}}, "known_limit": "In the comparison with measurements, five of nine films with much La or Zr had a calculated κ of 1.6 to 1.8 times the measured one, though two of LaLuO₃ had a third too little. So a rise in κ that comes from adding either may not be real.", "atoms_in_the_cell": {"Al": 24, "N": 24, "O": 34, "Si": 3, "Zr": 14}, "density_g_per_cm3": 4.028, "youngs_modulus_gpa": 147.255, "mean_coordination": 4.707, "mean_bond_length_angstrom": 1.961, "formation_energy_ev_per_atom": -2.488, "static_dielectric_constant": 15.191, "refractive_index": 2.09, "tauc_gap_ev": 3.858, "bulk_modulus_gpa": 117.22, "shear_modulus_gpa": 57.048, "electronic_dielectric_constant": 4.194, "hse06_gap_between_levels_at_gamma_ev": 4.099, "failures": [], "structure_from_the_learned_potential": {"cubic_cell_side_angstrom": 10.627, "positions_angstrom": {"Al": [[6.989, 0.46, 2.587], [9.526, 1.893, 8.872], [9.85, 4.77, 3.484], [9.27, 7.385, 10.203], [5.976, 3.731, 6.985], [3.175, 9.108, 6.454], [9.745, 4.497, 9.838], [8.215, 6.916, 7.826], [0.416, 5.891, 1.419], [4.696, 4.742, 9.993], [2.804, 4.468, 7.407], [7.114, 5.484, 4.51], [9.115, 1.82, 1.488], [3.023, 5.997, 2.392], [1.619, 0.923, 1.252], [1.78, 3.611, 1.136], [4.601, 1.488, 4.89], [3.185, 2.314, 9.688], [2.927, 10.138, 9.039], [4.959, 6.49, 7.244], [1.489, 6.608, 9.253], [5.641, 8.005, 1.923], [6.26, 8.141, 5.638], [3.314, 7.393, 4.487]], "N": [[3.378, 4.675, 1.14], [8.487, 1.372, 3.235], [0.989, 0.938, 4.727], [8.548, 1.513, 5.933], [1.577, 7.119, 1.875], [5.848, 2.055, 6.13], [5.941, 3.984, 0.711], [1.814, 9.578, 7.683], [8.807, 3.265, 0.255], [6.875, 9.35, 2.169], [4.417, 7.786, 5.943], [2.457, 2.248, 2.28], [0.555, 4.301, 2.341], [4.501, 4.826, 6.514], [1.979, 3.187, 6.388], [8.063, 4.408, 3.266], [4.077, 7.631, 2.761], [7.516, 4.391, 6.029], [4.928, 6.366, 9.09], [9.614, 6.49, 6.674], [3.44, 0.118, 5.377], [1.889, 8.61, 4.923], [3.813, 3.052, 4.278], [2.866, 5.582, 4.226]], "O": [[1.992, 5.979, 7.742], [6.398, 0.287, 9.156], [5.545, 4.896, 3.961], [8.276, 8.351, 8.933], [2.191, 10.198, 2.665], [9.867, 6.543, 3.707], [6.781, 9.752, 5.919], [4.265, 9.055, 8.535], [7.144, 7.257, 4.35], [7.857, 2.214, 8.4], [1.616, 2.352, 10.495], [5.837, 3.761, 8.741], [0.687, 5.297, 10.323], [10.539, 0.906, 1.427], [9.041, 8.711, 0.752], [6.678, 7.018, 6.997], [9.531, 9.062, 3.869], [5.739, 1.459, 3.39], [3.232, 1.141, 8.408], [2.334, 10.308, 0.076], [7.456, 1.035, 0.906], [3.317, 3.943, 9.056], [8.657, 5.854, 9.293], [4.936, 8.511, 0.342], [10.107, 3.579, 8.405], [0.167, 7.788, 9.383], [0.14, 1.059, 7.907], [4.525, 1.919, 0.173], [9.346, 6.299, 1.1], [9.183, 0.197, 9.55], [10.393, 3.929, 4.915], [2.751, 7.601, 10.072], [9.84, 9.41, 6.368], [6.856, 6.744, 1.636]], "Si": [[4.336, 7.809, 9.604], [4.162, 4.631, 4.817], [2.114, 10.272, 4.315]], "Zr": [[7.44, 2.615, 4.625], [4.393, 3.018, 2.073], [7.009, 0.692, 7.114], [1.829, 1.267, 6.794], [10.485, 9.601, 8.244], [10.492, 7.777, 5.235], [6.585, 2.382, 10.041], [9.538, 4.447, 6.629], [9.619, 0.348, 4.689], [1.692, 3.111, 4.135], [7.603, 4.854, 1.322], [8.462, 7.91, 2.552], [2.717, 8.616, 1.41], [7.57, 9.857, 10.417]]}}, "structure_relaxed_by_dft": {"cubic_cell_side_angstrom": 10.6, "positions_angstrom": {"Al": [[6.963, 0.461, 2.604], [9.489, 1.852, 8.864], [9.806, 4.722, 3.508], [9.234, 7.359, 10.148], [5.958, 3.732, 6.993], [3.148, 9.082, 6.426], [9.734, 4.469, 9.839], [8.212, 6.873, 7.761], [0.353, 5.877, 1.477], [4.669, 4.731, 9.981], [2.789, 4.465, 7.415], [7.106, 5.487, 4.539], [9.081, 1.775, 1.466], [3.008, 5.997, 2.341], [1.609, 0.955, 1.21], [1.755, 3.65, 1.086], [4.582, 1.508, 4.895], [3.189, 2.283, 9.656], [2.914, 10.093, 8.99], [4.942, 6.483, 7.199], [1.544, 6.605, 9.325], [5.642, 7.994, 1.885], [6.257, 8.145, 5.604], [3.314, 7.401, 4.429]], "N": [[3.369, 4.678, 1.108], [8.471, 1.376, 3.225], [0.98, 0.958, 4.718], [8.539, 1.514, 5.946], [1.521, 7.111, 1.885], [5.837, 2.061, 6.13], [5.905, 3.967, 0.739], [1.792, 9.523, 7.656], [8.764, 3.237, 0.268], [6.848, 9.324, 2.218], [4.414, 7.779, 5.888], [2.427, 2.273, 2.262], [0.535, 4.269, 2.353], [4.467, 4.813, 6.502], [1.938, 3.202, 6.39], [8.026, 4.382, 3.302], [4.043, 7.643, 2.659], [7.497, 4.391, 6.054], [4.937, 6.337, 9.042], [9.621, 6.44, 6.617], [3.427, 0.135, 5.369], [1.899, 8.608, 4.884], [3.803, 3.069, 4.265], [2.851, 5.598, 4.183]], "O": [[2.024, 5.992, 7.797], [6.33, 0.323, 9.133], [5.527, 4.961, 3.981], [8.274, 8.302, 8.865], [2.176, 10.235, 2.654], [9.856, 6.497, 3.648], [6.785, 9.756, 5.871], [4.262, 9.028, 8.47], [7.174, 7.255, 4.349], [7.836, 2.241, 8.367], [1.62, 2.348, 10.457], [5.81, 3.746, 8.743], [0.717, 5.25, 10.36], [10.501, 0.857, 1.351], [8.937, 8.676, 0.715], [6.665, 7.009, 6.953], [9.534, 9.031, 3.835], [5.712, 1.463, 3.39], [3.231, 1.124, 8.371], [2.351, 10.297, 0.06], [7.419, 0.99, 0.912], [3.315, 3.909, 9.035], [8.681, 5.814, 9.215], [5.267, 8.524, 0.191], [10.111, 3.527, 8.43], [0.211, 7.772, 9.439], [0.153, 1.027, 7.936], [4.507, 1.904, 0.186], [9.286, 6.262, 1.052], [9.059, 0.161, 9.461], [10.335, 3.869, 4.921], [2.856, 7.608, 10.117], [9.814, 9.351, 6.343], [6.831, 6.71, 1.671]], "Si": [[4.426, 7.809, 9.56], [4.141, 4.651, 4.801], [2.107, 10.276, 4.305]], "Zr": [[7.428, 2.607, 4.642], [4.375, 2.994, 2.073], [6.989, 0.683, 7.126], [1.809, 1.286, 6.785], [10.419, 9.555, 8.244], [10.487, 7.737, 5.198], [6.58, 2.371, 10.017], [9.523, 4.392, 6.657], [9.588, 0.333, 4.689], [1.677, 3.123, 4.101], [7.568, 4.819, 1.357], [8.441, 7.89, 2.549], [2.616, 8.624, 1.431], [7.397, 9.768, 10.422]]}}, "run_times": ["melt and quench on the learned potential PET-MAD-S 1.6 (with VASP's single points, to correct its pressure), 6 runs (97 to 104 atoms): 5,590 to 6,799 s each on 4 vCPUs (AMD EPYC).", "r²SCAN+rVV10 relaxation in VASP, 6 runs (97 to 104 atoms): 190 to 548 s each on 16 vCPUs (AMD EPYC, Intel Xeon).", "r²SCAN response to a field in VASP, 4 runs (99 to 104 atoms): 505 to 2,165 s each on 16 vCPUs (AMD EPYC, Intel Xeon).", "r²SCAN+rVV10 force constants in VASP, 4 runs (99 to 104 atoms): 330 to 906 s each on 16 vCPUs (AMD EPYC).", "r²SCAN+rVV10 elastic constants in VASP, 6 runs (97 to 104 atoms): 503 to 933 s each on 16 vCPUs (AMD EPYC, Intel Xeon).", "HSE06 levels in VASP, 4 runs (99 to 104 atoms): 103 to 216 s each on 16 vCPUs (Intel Xeon).", "r²SCAN optical spectrum in VASP, 4 runs (99 to 104 atoms): 215 to 546 s each on 16 vCPUs (AMD EPYC, Intel Xeon)."]}